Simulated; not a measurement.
{"formula": "KBr", "space_group": "Fm-3m", "property": "relaxed structure and ground state", "method": {"name": "PBE", "program": "dft", "in_general": "The crystal is relaxed with density functional theory in a plane-wave PAW code, using PBE, a GGA functional, with spin. DFT starts from a learned potential's guess (PET-MAD or PET-OMat) where that lies near the starting structure, and from the starting structure too where the guess goes far. A few collinear magnetic orders are tried wherever a moment survives, and the relaxation keeps the starting symmetry unless such an order lowers it. All this is at 0 K, for perfectly ordered crystals, without zero-point energy, spin–orbit coupling, a Hubbard U or long-range dispersion forces."}, "values": {"volume_Å3_per_atom": 37.68, "density_g_per_cm3": 2.62, "formation_energy_eV_per_atom": -1.77, "band_gap_eV": 4.31, "least_direct_gap_eV": 4.31, "magnetic_order": "none"}, "structure": {"cell": {"a": 6.705}, "sites": [["K", "4a", 0, 0, 0], ["Br", "4b", 0.5, 0.5, 0.5]], "relaxed_in": "PBE", "starting_structure": "a measured one from the Crystallography Open Database", "before_relaxation": {"space_group": "Fm-3m", "cell": {"a": 6.585}, "sites": [["K", "4a", 0, 0, 0], ["Br", "4b", 0.5, 0.5, 0.5]]}}, "measured": ["Measured at an unlisted temperature: a = 6.600 Å (Wyckoff, Crystal Structures, volume 1, 1963; COD 9008650). The relaxed volume is 4.8% larger.", "The calculation began from the structure of COD 9009734 (the Crystallography Open Database).", "That cell is probably in kX units, and so 0.2% too short, which makes its volume 0.6% too small."], "notes_on_the_results": {"notes": ["Relaxed KBr: space group Fm-3m, 2 atoms in the primitive cell, 37.68 Å³ per atom, 2.62 g/cm³", "Neighbours: K has 6 Br at 3.35 Å [KBr₆ octahedron]. Br has 6 K at 3.35 Å.", "Formation energy: −1.770 eV per atom, from bcc K (space group Im-3m) and solid Br₂ (space group Cmce).", "Magnetism: no moments survive from a start with parallel spins.", "Band gap (PBE): 4.31 eV, direct, at Γ."]}, "run_times": {"this_calculation": ["PBE single point (2 atoms, 5×5×5 k-mesh, spin-polarised): 2 s on 4 vCPUs (AMD EPYC).", "PBE relaxation, 2 runs (2 atoms): 2 s (5×5×5 k-mesh, 5 steps) and 2 s (8×8×8 k-mesh, 2 steps) on 4 vCPUs.", "PBE single point with band energies, 2 runs (2 atoms, 5×5×5 k-mesh): 1 s (bands at 47 k-points) and 1 s (bands at 2 k-points) on 4 vCPUs (AMD EPYC).", "Together these used 32 vCPU-seconds."]}}